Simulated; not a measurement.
{"material": "amorphous Ta₅₉Y₂₂Al₁₉ oxide", "nominal_atomic_percent": {"Al": 6.15, "O": 67.64, "Ta": 19.09, "Y": 7.12}, "how_its_cells_were_made": "The learned potential PET-MAD-S 1.6 cooled 6 melts of about 99 atoms (starting temperature 4000 to 4400 K) at 87 to 98 K/ps, with its pressure corrected to DFT's, to 45% of their starting temperature, and then to 300 K in a few ps. VASP, in r²SCAN+rVV10 without spin, then relaxed each glass's atoms and volume at 0 K. Springs kept the hot anions from pairing. So fast a quench leaves more disorder than a real glass has, and the composition may really crystallise or unmix.", "cell": "Number 2 of 6. One cell's values scatter about the glass's.", "atoms_in_the_cell": {"Al": 6, "O": 67, "Ta": 19, "Y": 7}, "structure": {"method": "A learned potential's quench, last relaxed in r²SCAN+rVV10 by our DFT code.", "cubic_cell_side_angstrom": 11.02, "positions_angstrom": {"Al": [[9.04, 8.25, 4.25], [10.44, 1.13, 1.91], [2.93, 9.48, 9.18], [1.88, 0.32, 1.84], [0.12, 9.55, 8.56], [1.29, 5.65, 1.97]], "O": [[1.18, 4.22, 6.8], [3.98, 10.54, 10.14], [4.74, 1.99, 4.8], [5.63, 4.86, 0.92], [0.41, 7.22, 6.36], [2.95, 6.91, 6.18], [2.11, 6.84, 3.23], [9.99, 5.21, 5.63], [8.96, 0.27, 1.67], [3.42, 4.62, 5.1], [3.37, 2.35, 7.22], [6.06, 6.73, 3.68], [6.86, 1.46, 6.34], [5.53, 7.05, 6.28], [0.4, 3.35, 4.48], [9.75, 8.3, 8.31], [8.44, 4.44, 10.75], [1.02, 5.29, 9.21], [8.13, 10.39, 7.5], [3.58, 4.95, 8.0], [3.61, 7.86, 9.69], [8.77, 2.29, 7.88], [6.97, 7.91, 9.22], [8.41, 5.23, 2.74], [5.9, 4.19, 6.26], [7.07, 10.67, 9.74], [1.58, 7.08, 0.77], [5.95, 0.18, 1.08], [10.07, 10.87, 9.26], [0.7, 1.97, 7.91], [0.55, 9.96, 6.88], [9.59, 7.83, 2.67], [8.55, 7.43, 5.78], [7.12, 2.03, 9.88], [2.41, 4.35, 2.52], [1.5, 10.58, 9.37], [3.39, 5.41, 10.6], [2.13, 0.81, 5.28], [10.11, 1.02, 5.56], [8.9, 9.03, 10.99], [9.63, 5.28, 8.35], [7.14, 6.93, 1.04], [2.45, 9.73, 1.73], [4.85, 2.47, 10.77], [10.34, 2.74, 10.11], [5.87, 9.96, 5.85], [0.55, 0.4, 3.1], [1.43, 8.22, 8.68], [10.96, 5.53, 3.13], [4.39, 7.48, 1.39], [7.1, 1.16, 3.79], [0.62, 4.57, 0.61], [9.91, 2.73, 2.3], [2.07, 2.54, 9.87], [6.01, 3.97, 3.51], [2.93, 1.66, 2.1], [10.01, 6.48, 10.97], [4.32, 8.77, 3.93], [8.44, 3.3, 4.81], [0.65, 0.91, 0.64], [3.29, 9.63, 7.39], [1.77, 9.19, 4.81], [5.42, 0.94, 8.33], [9.96, 9.64, 4.68], [6.1, 4.93, 9.36], [7.46, 9.02, 4.03], [7.19, 2.81, 1.42]], "Ta": [[2.11, 6.63, 10.07], [5.36, 0.7, 10.28], [7.31, 1.09, 1.95], [2.25, 3.43, 8.11], [6.69, 3.75, 10.61], [9.77, 6.57, 6.95], [7.46, 1.08, 8.17], [0.49, 10.88, 5.09], [1.99, 8.5, 6.51], [10.33, 4.65, 10.23], [4.43, 5.44, 6.42], [3.18, 8.19, 2.5], [5.86, 8.34, 4.91], [6.59, 5.44, 2.5], [8.91, 7.49, 1.0], [6.43, 2.87, 5.01], [0.41, 1.21, 9.63], [8.2, 9.21, 9.18], [9.83, 4.04, 3.6]], "Y": [[8.1, 10.83, 5.29], [1.31, 5.57, 4.99], [2.7, 2.68, 4.05], [10.26, 3.07, 6.55], [5.37, 6.73, 10.49], [4.28, 0.5, 6.42], [3.01, 3.4, 0.67]]}}, "density": {"method": "The volume that VASP's r²SCAN+rVV10 gave after the learned potential's quench.", "known_error": "It was 4% from the measured density (root mean square) in 45 oxide glasses and dense films.", "g_per_cm3": 6.57}, "thermal_conductivity": {"method": "Calculated by the harmonic theory of Allen and Feldman, in r²SCAN+rVV10 without spin, by our plane-wave PAW DFT code. That relaxed the cell's atoms again at its volume, to 0.003 eV/Å, and found its force constants by perturbation theory, at 500 eV and Γ. They were interpolated to 4×4×4 wavevectors, with the long-ranged forces of the Born charges. A mode's diffusivity sums its couplings to the others by the heat flux, and we gave that sum's delta function a Gaussian's standard deviation of 1.1 meV, which is four spacings of the lower half of the modes. The modes have Bose–Einstein statistics, and the structure is frozen at every temperature. Anharmonicity, the long free paths of sound waves, any electrons' heat and a film's interfaces are left out.", "known_error": "It usually reads low, and it failed its check on films. For about 55 bulk oxide glasses at room temperature, it gave a median 0.8 of the measured value, and 0.65 to 1.1 for eight in ten. About a quarter of those were measured as diffusivities, which we multiplied by our own heat capacities. For 19 oxide and nitride films the median was 0.8 too, but that range was 0.5 to 1.6, and it predicted the changes between one laboratory's films no better than assuming none. In–Zn and In–Ga–Zn oxides read 0.45 to 0.75, and no oxide of Hf or Zr could be checked. Other temperatures are nearly unchecked, and the cold values can be much lower still, as Si₃N₄'s was at 100 K.", "cautions": ["Some of these results are doubtful; see the notes after them."], "at_300_k_w_per_m_k": 0.713, "along_x_y_and_z_at_300_k_w_per_m_k": [0.711, 0.753, 0.675], "by_temperature_w_per_m_k": {"100 K": 0.38, "150 K": 0.508, "200 K": 0.598, "250 K": 0.664, "300 K": 0.713, "400 K": 0.777, "500 K": 0.815, "600 K": 0.838}, "notes_on_the_results": {"cautions": ["In this cell, some interpolated modes away from Γ are imaginary, and are left out."]}}, "dielectric_response": {"method": "Perturbation theory in r²SCAN+rVV10 by our DFT code, on a shifted 2×2×2 mesh, with the ions' part from the harmonic modes at Γ. One soft mode can dominate that part in a cell.", "known_error": "These weren't themselves checked against measurements. In 356 oxide cells both constants were a median 2% above those of a method in VASP, whose static constant erred by about 25% against measured oxides. That one was 1.6 to 1.8 times too high for five of nine films with much La or Zr, and only 0.4 to 0.6 of the four highest measured constants, those of Nb₂O₅, SrTa₂O₆, LaLuO₃ and a bismuth borate.", "electronic_dielectric_constant": 3.85, "static_dielectric_constant": 19.1, "mean_born_charges_e": {"Al": 3.11, "O": -2.3, "Ta": 5.62, "Y": 4.05}}, "run_times": ["r²SCAN+rVV10 relaxation, perturbation theory with a field and Allen–Feldman sums in our DFT code (99 atoms): 541 s on 16 vCPUs (AMD EPYC)."]}